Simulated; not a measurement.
{"formula": "Tb16B4Br23", "space_group": "C2/m", "property": "surface energy and work function", "of": {"face": "(0 0 1)", "termination": "Br (out of 3 Br), with 2 Br (out of 3 Br) at 1.29 Å and 2 Tb at 2.10 Å beneath it as cut"}, "method": {"name": "r²SCAN+rVV10 on a slab", "program": "our DFT code", "known_error": "In our r²SCAN tests on four faces of Fe and Ni, work functions were 0.25 to 1.0 eV too low, and Fe's mean surface energy matched measurement; other magnets' are untested."}, "notes": ["The slab was started in the crystal's magnetic order, and no other was tried at the face.", "The surface stress is rough: in our test on one face of a metal, it went from 0.8 to 1.9 N/m with the mesh and the thickness.", "The cut isn't flat, but goes round some atoms.", "The cut breaks 3.8 Tb–Br (3.04 Å) bonds per nm², for the two new faces together.", "The slab is bare and stoichiometric. A learned potential (PET-OMat) chose its cut and starting positions, from which r²SCAN+rVV10 relaxed it. A reconstruction may have been missed, and no other thickness was tried.", "The remaining notes are on the crystal's structure and ground state.", "Tb is calculated as trivalent, with its 4f electrons held in the core, so their moment and levels are left out. Its PAW file is pslibrary's, regenerated with an added f projector that was set by agreement with VASP.", "Without a U, r²SCAN+rVV10 can turn an insulating oxide or halide with moments into a metal.", "r²SCAN+rVV10 can give a metal moments that are too large, or that the real one lacks, and can choose the wrong order."], "caution": "Some of these results are doubtful; see the notes after them.", "values": {"surface_energy_J_per_m2": 0.23, "work_function_eV": 3.95, "tensile_surface_stress_averaged_over_directions_N_per_m": 0.0, "outer_atoms_move_out_from_slab_middle_A": {"Br": -0.01}}, "structure": {"cell": {"a": 17.463, "b": 11.994, "c": 11.891, "beta": 104.07}, "sites": [["Tb", "4i", 0.1859, 0, 0.7249], ["Tb", "4i", 0.4947, 0, 0.8479], ["Tb", "8j", 0.0007, 0.1918, 0.8463], ["Tb", "8j", 0.1499, 0.3496, 0.0625], ["Tb", "8j", 0.1624, 0.3513, 0.3744], ["B", "4g", 0, 0.3292, 0], ["B", "4i", 0.332, 0, 0.7705], ["Br", "2a", 0, 0, 0], ["Br", "4i", 0.0096, 0, 0.6836], ["Br", "4i", 0.3303, 0, 0.1163], ["Br", "4i", 0.3341, 0, 0.4432], ["Br", "8j", 0.0051, 0.3347, 0.6603], ["Br", "8j", 0.1662, 0.1616, 0.225], ["Br", "8j", 0.1677, 0.1704, 0.5552], ["Br", "8j", 0.1711, 0.168, 0.8945]], "relaxed_in": "r²SCAN+rVV10", "starting_structure": "a measured one from the Crystallography Open Database", "slab": {"atoms": 43, "thickness_A": 11.5, "surface_cell": {"a": 10.59, "b": 10.59, "gamma": 111.0}}}, "ground_state": {"method": "r²SCAN+rVV10", "program": "our DFT code", "energy_above_hull_meV_per_atom": 1, "magnetic_order_without_4f_moments": "ferromagnetic", "kind_of_order_is_decided_in_this_method": false}, "notes_on_the_results": {"notes": ["The atoms of so soft a crystal can stay where the learned potential left them, with forces under the limit, so the outer atoms' moves are unsure.", "The remaining notes are on the crystal's structure and ground state.", "The magnetic order is undecided, since a rougher run with opposed spins, which are slight within the atomic spheres, ended near or below parallel spins and wasn't followed up."]}, "run_times": {"this_property": ["The learned potential PET-OMat, first guess at the structure, which DFT may not use (43 atoms): 9 s on 4 vCPUs (Intel Xeon).", "The learned potential PET-OMat, screening and relaxations of candidate slabs, 4 runs: from 2.6 min (at most 96 atoms, 1 face) to 7.4 min (at most 172 atoms, 2 faces) on 16 vCPUs (AMD EPYC), summing to 20 min.", "Our DFT code, r²SCAN+rVV10 relaxation in a fixed cell (43 atoms, 16 k-points, spin-polarised, cell with vacuum, 4 steps): 1.7 min on 16 vCPUs (AMD EPYC).", "Our DFT code, r²SCAN+rVV10 relaxation in a fixed cell, 4 runs (86 atoms, spin-polarised, cell with vacuum): from 13 min (16 k-points, 5 steps) to 24 min (16 k-points, 9 steps) on 32 vCPUs (Intel Xeon), summing to 78 min.", "Our DFT code, r²SCAN+rVV10 single point, 4 runs (43 atoms, spin-polarised): from 1.9 min (36 k-points, cell with vacuum) to 5.2 min (210 k-points) on 16 vCPUs (AMD EPYC), summing to 15 min.", "Our DFT code, r²SCAN+rVV10 single point, 4 runs (86 atoms, spin-polarised, cell with vacuum): from 20 min (24 k-points) to 39 min (30 k-points) on 32 vCPUs (Intel Xeon), summing to 1.8 h.", "Together these used 110 vCPU-hours.", "These runs were for 5 cuts of its faces together."]}}